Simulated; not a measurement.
{"formula": "BaVAs2O8", "space_group": "P2_1/c", "property": "relaxed structure and formation energy", "method": {"name": "r²SCAN+U (U = 1 eV on V)", "program": "dft", "known_error": "On oxides and halides with a U in our tests, it missed measured formation enthalpies by 0.03 eV per atom and volumes by 1% on average. Its competing phases and elements may have used any of our builds. Put on one zero, their energies agreed within 0.13 meV per atom in nine of ten, but about one magnetic run in fifty ended in another state."}, "notes": ["The hull is built from a list of measured and predicted phases of these elements, in the same method. Most of those were relaxed by a learned potential and then loosely by DFT, which in a few left the potential's cell as it was.", "The energies of the metals with a U, and of O₂, F₂ and Cl₂, each have a shift that is fitted to measured formation enthalpies.", "A label such as As1 counts that element's sites, in the structure's order.", "The formation energy is relative to bcc Ba, V's fitted energy, black As (not its usual form) and O₂'s fitted energy.", "A real form can lie above another if it is made at high pressure or temperature. DFT can also misrank two forms, as r²SCAN puts rutile above anatase, and hcp Co above bcc.", "In our tests on six oxides and oxyhalides of Ti or V with one d electron, the gap in r²SCAN with a U was 0.1 to 0.7 eV too narrow in three, but about 0.8 too wide in the three whose measured gaps are only 0.1 to 0.2 eV.", "r²SCAN+U can choose the wrong magnetic order, or give one to a crystal that really has none.", "A U can give moments to a compound with one d electron that really has none, as it does the metal SrVO₃, and VO₂, whose ions really pair."], "caution": "Some of these results are doubtful; see the notes after them.", "structure": {"cell": {"a": 7.58, "b": 14.676, "c": 6.781, "beta": 115.24}, "sites": [["Ba", "4e", 0.1794, 0.1222, 0.2132], ["V", "4e", 0.4807, 0.6498, 0.7006], ["As", "4e", 0.1678, 0.6814, 0.8984], ["As", "4e", 0.279, 0.5368, 0.2777], ["O", "4e", 0.0436, 0.1962, 0.8105], ["O", "4e", 0.1138, 0.6093, 0.076], ["O", "4e", 0.1511, 0.5124, 0.4169], ["O", "4e", 0.242, 0.7176, 0.5232], ["O", "4e", 0.3562, 0.6213, 0.8892], ["O", "4e", 0.3445, 0.0442, 0.6467], ["O", "4e", 0.3666, 0.2295, 0.6816], ["O", "4e", 0.4808, 0.5987, 0.43]], "relaxed_in": "r²SCAN+U (U = 1 eV on V)", "before_relaxation": {"source": "a measured one from the Crystallography Open Database", "space_group": "P2_1/c", "cell": {"a": 7.46, "b": 14.636, "c": 6.843, "beta": 116.02}, "sites": [["Ba", "4e", 0.1924, 0.1171, 0.2175], ["V", "4e", 0.4701, 0.6485, 0.6915], ["As", "4e", 0.1555, 0.6802, 0.8917], ["As", "4e", 0.2774, 0.5385, 0.2724], ["O", "4e", 0.0593, 0.1931, 0.8204], ["O", "4e", 0.1043, 0.6078, 0.0685], ["O", "4e", 0.1545, 0.5155, 0.4172], ["O", "4e", 0.2275, 0.7181, 0.5128], ["O", "4e", 0.3477, 0.6215, 0.8837], ["O", "4e", 0.3486, 0.0436, 0.6507], ["O", "4e", 0.3751, 0.2284, 0.6935], ["O", "4e", 0.4803, 0.6025, 0.4225]]}}, "values": {"formation_energy_eV_per_atom": -2.126, "energy_above_hull_meV_per_atom": 9, "band_gap_eV": 2.51, "gap_is_direct": true, "least_direct_gap_eV": 2.51, "density_g_per_cm3": 4.54, "volume_Å3_per_atom": 14.21, "magnetic_order": "antiferromagnetic", "kind_of_order_is_decided_in_this_method": false, "net_moment_μB_per_formula_unit": 0.0, "dimensions_of_bonding": 3, "is_polar": false, "nearest_neighbours_Å": {"V–O": 1.6, "As–O": 1.64, "Ba–O": 2.66}, "neighbours": {"Ba": "11 O at 2.66 to 3.40 Å [1 more O at 3.82 Å]", "V": "5 O (1 at 1.60 and 4 at 1.93 to 2.02 Å)", "As1 and As2": "4 O at 1.64 to 1.78 Å [AsO₄ tetrahedron, angles 99 to 124°]", "O1": "1 As at 1.64 Å and 2 Ba at 2.70 and 3.03 Å", "O2": "2 As at 1.76 and 1.78 Å (126° apart) and 1 Ba at 3.12 Å", "O3": "1 As at 1.65 Å and 2 Ba at 2.76 and 2.79 Å", "O4, O5 and O8": "1 As at 1.68 to 1.70 Å, 1 V at 1.93 to 1.98 Å (As–O–V 114 to 141°) and 1 Ba at 3.13 to 3.40 Å", "O6": "1 As at 1.68 Å, 1 V at 2.02 Å (As–O–V 123°) and 1 Ba at 2.89 Å", "O7": "1 V at 1.60 Å and 2 Ba at 2.66 and 3.28 Å"}, "shortest_distances_of_other_pairs_Å": {"Ba–As": 3.72, "Ba–V": 3.72}, "lowest_mixture_of_other_formulas": [{"formula": "BaAs2O6", "space_group": "P6_3/mcm", "share_of_atoms": 0.5, "formation_energy_eV_per_atom": -2.014, "structure_is_by_analogy": true}, {"formula": "V2O2(AsO4)", "space_group": "P2_12_12_1", "share_of_atoms": 0.25, "formation_energy_eV_per_atom": -2.12, "structure_is_from": "the Materials Project"}, {"formula": "BaVO2(AsO4)", "space_group": "P2_1/c", "share_of_atoms": 0.25, "formation_energy_eV_per_atom": -2.38, "structure_is_from": "the Materials Project"}], "energy_above_that_mixture_meV_per_atom": 5}, "measured": ["Measured at an unlisted temperature: a = 7.460 Å, b = 14.636 Å, c = 6.843 Å and β = 116.02° (Wadewitz and Müller-Buschbaum, Zeitschrift für anorganische und allgemeine Chemie, 1997; COD 2002810). The relaxed volume is 1.6% larger. In the measured cell, the relaxed fractional coordinates put every atom within 0.12 Å of its measured place.", "Measured: volume 13.99 Å³/atom (diffraction)."], "notes_on_the_results": {"notes": ["DFT reaches this structure both by itself and after a learned potential has taken the relaxation's first steps. No distortion of lower symmetry was looked for, except any that an order of spins or orbitals brings, so the crystal may be unstable against one.", "The lowest orders that were compared lie within 1 meV per magnetic atom of each other, so in this method the crystal would order only below about 10 K, if at all, unless other pairs of spins couple more strongly.", "Through its 11 O, Ba shares a face with 1 V, edges with 3 Ba and 2 As, and corners with 3 V and 6 As. Through its 5 O, V shares a face with 1 Ba, and corners with 3 Ba and 4 As. Through its 4 O, each As shares an edge with 1 Ba, and corners with 3 Ba, 2 V and 1 As (As–O–As 126°).", "The crystal lies 9 meV per atom above another structure of this formula, one from Alexandria in space group C2/m. That structure has a formation energy of −2.136 eV per atom and 14.4 Å³ per atom, and is listed with 12 atoms in its primitive cell. On its own mesh of k-points, that structure's gap is 1.2 eV in r²SCAN+U (a full calculation may find another magnetic order, and a gap that differs by about 1 eV).", "The relaxed crystal is itself among the listed phases, one from the Materials Project, and the Materials Project or the COD lists a sample in its space group.", "The magnetic order is undecided, since the lowest states are too close to rank with confidence.", "The gap depends on the order: in r²SCAN+U and on the same k-points, another state, with a net moment of 0.5 μB per formula unit, has a gap that is 0.13 eV narrower.", "Occupations of the d shells' natural orbitals, out of 1 for each spin, with U = 1 eV on V: V, majority 0.98, 0.37, 0.30, 0.28, 0.23 and minority 0.31, 0.25, 0.22 × 2, 0.08.", "The electrons with a U may settle in several states, and this is the lowest that a search found in this cell.", "The band gap is direct, at the zone-boundary point k = (0, 0, 0.5). The conduction bands are as low at a point near k = (0.2, 0, 0.2), to within 0.01 eV. Here k is in the reciprocal axes of the conventional cell."]}, "run_times": {"relaxation_and_ground_state": ["The learned potential PET-OMat, first guess at the structure, which DFT may not use (48 atoms): 12 s on 4 vCPUs (AMD EPYC).", "r²SCAN+U single point, 4 runs (48 atoms, 18 k-points, spin-polarised): 54 to 88 s each on 4 vCPUs, summing to 4.6 min.", "r²SCAN+U single point, 18 runs: from 11 s (48 atoms, 18 k-points, light settings) to 2.5 min (48 atoms, 60 k-points, spin-polarised) on 16 vCPUs (AMD EPYC), summing to 11 min.", "r²SCAN+U single point (48 atoms, 60 k-points, spin-polarised): 6 s on one H100 GPU.", "r²SCAN+U search for the lowest filling of the orbitals, 3 runs (48 atoms, 6 k-points, spin-polarised, light settings): 51 s to 3.2 min each on 4 vCPUs, summing to 6.8 min.", "r²SCAN+U relaxation, 2 runs (48 atoms, spin-polarised): 6 s (10 k-points, 7 steps) and 7 s (18 k-points, 9 steps) on one H100 GPU.", "r²SCAN+U single point with band energies, 2 runs (48 atoms, 60 k-points, spin-polarised): 2.3 min (bands at 57 k-points) and 5.0 min (bands at 39 k-points) on 16 vCPUs.", "Together these used 5.7 vCPU-hours and 19 s of an H100."]}}